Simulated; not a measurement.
{"material": "amorphous Mg₀.₆Sc₀.₄O₀.₈₇N₀.₂₂ on GaN", "family": "amorphous insulators on GaN and silicon carbide", "design": {"channel": "GaN", "host": "Mg", "guest": "Sc", "share": 0.4, "nitrogen": 0.2}, "what": "one cell of amorphous Mg₀.₆Sc₀.₄O₀.₈₇N₀.₂₂", "formula": "Mg35Sc23N13O50", "method": "Quenched from the melt with the learned potential PET-MAD, which also gave the vibrations, and relaxed with its cell in r²SCAN (our DFT code). The gap with vibrations is from one snapshot, so its difference from the gap at rest is noisy. A gap is at Γ. It passes over one filled level for every 20 anions, and up to as many empty ones that are spread over fewer than ten atoms. The optical permittivity is from r²SCAN in VASP.", "check_against_measurements": {"summary": "Barriers for holes were compared with 18 photoemission values from three groups, mostly of simple oxides on GaN. A change of insulator within one group's values was 0.63 eV off, against 1.03 eV for predicting no change, but among the metal oxides alone it was hardly better than predicting no change. Barriers for electrons failed the same check (1.6 eV off, no better than no change), and oxynitrides, the interface's own dipole and the other properties are unchecked.", "properties": {"barrier for holes": {"bar": "missed, with an error in a change of 0.63 eV, where 0.5 was allowed and predicting no change gives 1.03", "least_change_taken_as_resolved": "0.65 eV"}}, "failed": {"barrier for electrons": "an error in a change of 1.63 eV, against a bar of 0.50 and 1.60 for predicting no change"}}, "known_limit": "Against 12 measured cases on GaN and SiC, ten of this method's conduction edges were within about 0.8 eV, as often high as low. MgO's was about 3 eV too low, and that of an oxide of Al and Ti 1.5 eV too high. So a change in the barrier for electrons between insulators was no better than predicting none.", "caveats": ["By our own rule, a cell is partly crystallised if its cations' strongest Bragg peak is over half a perfect crystal's. Glassy ones have 0.15 to 0.4 of it, and some lie between.", "The hybrid's gaps of these glasses can miss those of real films by about 2 eV either way. Silica's is 9.9 eV against a measured 8.9 (Afanas'ev and Stesmans, 2000), and MgO's barriers on GaN are 2.3 eV for holes and 0.1 for electrons, against a measured 1.2 and 2.8 (Supardan and colleagues, 2019)."], "quench_ps": 13.8, "partly_crystallised": false, "density_g_cm3": 3.203, "optical_permittivity_zz": 3.962, "gap_ev": {"r2scan": 2.938, "hse06": 3.69, "dielectric_dependent_pbe0": 4.433, "dielectric_dependent_pbe0_with_vibrations": 4.279}, "cations": {"Mg": {"anions_around": 4.4, "median_bond_angstrom": 2.044}, "Sc": {"anions_around": 5.261, "median_bond_angstrom": 2.113}}, "largest_force_left_ev_angstrom": 0.057, "structure_from_learned_potential": {"lattice_angstrom": [[11.426, 0.0, 0.0], [0.0, 11.426, 0.0], [0.0, 0.0, 11.426]], "sites_fractional": [["O", 0.8801, 0.2368, 0.519], ["Sc", 0.8586, 0.6401, 0.5345], ["O", 0.093, 0.5246, 0.685], ["Sc", 0.5052, 0.2588, 0.0629], ["Sc", 0.3511, 0.7488, 0.6388], ["Mg", 0.0278, 0.4143, 0.8053], ["Mg", 0.5459, 0.183, 0.5868], ["O", 0.4074, 0.1054, 0.0831], ["O", 0.2011, 0.4627, 0.1841], ["N", 0.8497, 0.7596, 0.3932], ["Mg", 0.8313, 0.8333, 0.7278], ["Mg", 0.4316, 0.4318, 0.5848], ["Sc", 0.1424, 0.31, 0.2638], ["Mg", 0.5901, 0.8338, 0.2058], ["Sc", 0.2566, 0.1456, 0.9896], ["O", 0.7674, 0.9901, 0.4218], ["Mg", 0.5441, 0.9018, 0.7176], ["O", 0.5627, 0.9841, 0.8691], ["Mg", 0.5049, 0.2751, 0.3494], ["Sc", 0.6548, 0.0722, 0.2996], ["O", 0.3812, 0.143, 0.3699], ["Mg", 0.9518, 0.1464, 0.3798], ["Mg", 0.6706, 0.3467, 0.7523], ["Sc", 0.4741, 0.9527, 0.0098], ["Mg", 0.952, 0.7888, 0.9958], ["O", 0.4924, 0.028, 0.602], ["Mg", 0.6124, 0.5337, 0.4022], ["Sc", 0.8748, 0.9201, 0.3014], ["N", 0.5235, 0.7654, 0.0428], ["O", 0.1689, 0.449, 0.903], ["Sc", 0.6286, 0.6013, 0.6817], ["O", 0.1708, 0.1432, 0.1639], ["Mg", 0.7976, 0.2763, 0.9387], ["N", 0.194, 0.394, 0.4268], ["O", 0.7475, 0.4235, 0.3508], ["O", 0.0765, 0.1377, 0.9223], ["O", 0.2603, 0.9505, 0.9738], ["Mg", 0.3514, 0.0577, 0.6928], ["O", 0.176, 0.0222, 0.6848], ["O", 0.4231, 0.4632, 0.7651], ["N", 0.2093, 0.7188, 0.75], ["O", 0.3687, 0.8958, 0.7458], ["Mg", 0.3208, 0.4948, 0.3264], ["Mg", 0.8864, 0.518, 0.0631], ["Mg", 0.3208, 0.066, 0.229], ["Mg", 0.9199, 0.4525, 0.3336], ["O", 0.6098, 0.993, 0.1273], ["Sc", 0.7798, 0.2876, 0.2219], ["O", 0.6032, 0.2339, 0.2127], ["O", 0.7946, 0.3711, 0.0728], ["O", 0.1098, 0.174, 0.4717], ["O", 0.9807, 0.964, 0.0651], ["Mg", 0.9962, 0.1344, 0.1225], ["O", 0.0269, 0.856, 0.8415], ["Mg", 0.7645, 0.0477, 0.5853], ["Mg", 0.6534, 0.1193, 0.8437], ["Sc", 0.2091, 0.8883, 0.8106], ["O", 0.9707, 0.766, 0.6063], ["O", 0.0094, 0.9676, 0.4077], ["O", 0.0527, 0.2796, 0.6949], ["O", 0.8096, 0.1081, 0.9301], ["Sc", 0.156, 0.5555, 0.5148], ["O", 0.6291, 0.1972, 0.4391], ["Mg", 0.1028, 0.6211, 0.2281], ["Mg", 0.1332, 0.6132, 0.9711], ["O", 0.6717, 0.6485, 0.5182], ["O", 0.8014, 0.6547, 0.7051], ["O", 0.3231, 0.5744, 0.5802], ["N", 0.9693, 0.2921, 0.2649], ["O", 0.3612, 0.838, 0.4898], ["O", 0.6943, 0.1815, 0.6833], ["Mg", 0.5301, 0.6023, 0.163], ["O", 0.7007, 0.8881, 0.6296], ["N", 0.3176, 0.619, 0.9584], ["O", 0.6477, 0.5804, 0.8703], ["Mg", 0.642, 0.4554, 0.9976], ["Mg", 0.0542, 0.0348, 0.5687], ["Sc", 0.3039, 0.7664, 0.343], ["O", 0.9406, 0.5696, 0.2145], ["Mg", 0.4131, 0.3018, 0.8227], ["N", 0.2994, 0.8885, 0.2121], ["O", 0.1133, 0.7384, 0.0928], ["N", 0.7868, 0.8209, 0.1485], ["O", 0.3943, 0.261, 0.6088], ["Sc", 0.0401, 0.3293, 0.5301], ["Mg", 0.1505, 0.1706, 0.7685], ["Mg", 0.4752, 0.6548, 0.8875], ["O", 0.6236, 0.427, 0.6057], ["Sc", 0.6824, 0.8246, 0.4599], ["Mg", 0.8822, 0.2248, 0.6976], ["Mg", 0.7326, 0.325, 0.4967], ["Mg", 0.4381, 0.9839, 0.4484], ["O", 0.7191, 0.5879, 0.0904], ["O", 0.9129, 0.0439, 0.6917], ["N", 0.9581, 0.6131, 0.9232], ["Sc", 0.776, 0.9861, 0.0654], ["Mg", 0.3418, 0.7361, 0.0919], ["O", 0.3712, 0.6363, 0.2362], ["N", 0.15, 0.6839, 0.3875], ["Mg", 0.0294, 0.7991, 0.4474], ["N", 0.8446, 0.3727, 0.8008], ["N", 0.8266, 0.0946, 0.2172], ["Sc", 0.1563, 0.9083, 0.1098], ["Sc", 0.313, 0.4626, 0.0416], ["O", 0.3457, 0.3004, 0.9925], ["Mg", 0.2765, 0.2336, 0.4821], ["Sc", 0.6975, 0.7343, 0.9912], ["O", 0.4683, 0.4349, 0.3987], ["O", 0.6176, 0.6748, 0.2931], ["Sc", 0.7907, 0.6711, 0.2421], ["Sc", 0.2637, 0.5417, 0.7778], ["O", 0.5658, 0.9196, 0.3539], ["O", 0.5098, 0.7198, 0.7234], ["Mg", 0.8232, 0.5458, 0.8303], ["Sc", 0.0373, 0.6882, 0.7502], ["Sc", 0.9558, 0.0164, 0.8721], ["O", 0.3114, 0.1625, 0.8209], ["O", 0.4963, 0.4465, 0.0945], ["O", 0.9593, 0.4983, 0.4911], ["O", 0.8032, 0.8597, 0.9066], ["N", 0.5985, 0.2824, 0.908]]}, "structure_after_r2scan": {"lattice_angstrom": [[11.427, 0.04, 0.112], [0.04, 11.366, -0.235], [0.112, -0.235, 11.45]], "sites_fractional": [["O", 0.8827, 0.2478, 0.5198], ["Sc", 0.8602, 0.6439, 0.529], ["O", 0.0909, 0.5111, 0.6795], ["Sc", 0.5052, 0.2618, 0.0659], ["Sc", 0.35, 0.7426, 0.638], ["Mg", 0.0242, 0.4143, 0.8108], ["Mg", 0.5448, 0.1817, 0.5873], ["O", 0.4091, 0.1051, 0.083], ["O", 0.2017, 0.4635, 0.1863], ["N", 0.8505, 0.7612, 0.3907], ["Mg", 0.8344, 0.8379, 0.7295], ["Mg", 0.4373, 0.4342, 0.5874], ["Sc", 0.1466, 0.3107, 0.2619], ["Mg", 0.5952, 0.8357, 0.2035], ["Sc", 0.2592, 0.1425, 0.992], ["O", 0.7596, 0.9886, 0.4251], ["Mg", 0.5398, 0.8973, 0.7161], ["O", 0.5607, 0.9809, 0.8678], ["Mg", 0.5037, 0.2769, 0.3535], ["Sc", 0.6531, 0.0744, 0.303], ["O", 0.3837, 0.1422, 0.3711], ["Mg", 0.9586, 0.1539, 0.3807], ["Mg", 0.6674, 0.3476, 0.7558], ["Sc", 0.4792, 0.95, 0.0115], ["Mg", 0.9494, 0.7912, 0.996], ["O", 0.4912, 0.0261, 0.6031], ["Mg", 0.6149, 0.5362, 0.3947], ["Sc", 0.8732, 0.9246, 0.3048], ["N", 0.5257, 0.7631, 0.0448], ["O", 0.1688, 0.4469, 0.9015], ["Sc", 0.6367, 0.604, 0.6789], ["O", 0.1728, 0.1349, 0.165], ["Mg", 0.7959, 0.2742, 0.937], ["N", 0.1953, 0.3956, 0.4247], ["O", 0.7512, 0.4239, 0.3515], ["O", 0.0753, 0.1429, 0.9297], ["O", 0.2556, 0.9496, 0.9735], ["Mg", 0.3462, 0.0514, 0.6931], ["O", 0.1695, 0.0212, 0.6903], ["O", 0.4246, 0.4653, 0.7736], ["N", 0.2041, 0.7115, 0.7543], ["O", 0.3632, 0.8916, 0.7432], ["Mg", 0.3225, 0.499, 0.3276], ["Mg", 0.8899, 0.5137, 0.0574], ["Mg", 0.3243, 0.0653, 0.2292], ["Mg", 0.9244, 0.4516, 0.3294], ["O", 0.6113, 0.993, 0.1278], ["Sc", 0.7795, 0.2865, 0.2215], ["O", 0.6028, 0.236, 0.2134], ["O", 0.796, 0.3679, 0.0747], ["O", 0.1114, 0.179, 0.4768], ["O", 0.9793, 0.9688, 0.0596], ["Mg", 0.9985, 0.1398, 0.1219], ["O", 0.0192, 0.8546, 0.8358], ["Mg", 0.7608, 0.0383, 0.5906], ["Mg", 0.6517, 0.1159, 0.843], ["Sc", 0.203, 0.8856, 0.8109], ["O", 0.9779, 0.7607, 0.601], ["O", 0.0084, 0.9714, 0.409], ["O", 0.0486, 0.2736, 0.7003], ["O", 0.8062, 0.106, 0.9307], ["Sc", 0.1541, 0.5583, 0.5127], ["O", 0.6278, 0.203, 0.44], ["Mg", 0.1031, 0.6223, 0.224], ["Mg", 0.1338, 0.6213, 0.9658], ["O", 0.6754, 0.6467, 0.5157], ["O", 0.8094, 0.6549, 0.7046], ["O", 0.3211, 0.5684, 0.5841], ["N", 0.9743, 0.29, 0.2584], ["O", 0.3645, 0.8331, 0.4909], ["O", 0.6917, 0.1787, 0.6837], ["Mg", 0.5326, 0.6069, 0.1613], ["O", 0.6998, 0.8803, 0.6308], ["N", 0.3152, 0.6201, 0.9595], ["O", 0.6486, 0.5769, 0.8662], ["Mg", 0.6444, 0.4538, 0.9965], ["Mg", 0.0531, 0.0429, 0.5719], ["Sc", 0.3046, 0.7689, 0.3407], ["O", 0.9427, 0.5661, 0.21], ["Mg", 0.4135, 0.303, 0.8294], ["N", 0.2976, 0.8887, 0.2115], ["O", 0.1042, 0.7438, 0.0938], ["N", 0.79, 0.8215, 0.1474], ["O", 0.3953, 0.2666, 0.6058], ["Sc", 0.0413, 0.3386, 0.5419], ["Mg", 0.1507, 0.1751, 0.7767], ["Mg", 0.4733, 0.6362, 0.8804], ["O", 0.6256, 0.4288, 0.6116], ["Sc", 0.6788, 0.8215, 0.4553], ["Mg", 0.8783, 0.2243, 0.6948], ["Mg", 0.7328, 0.3295, 0.4965], ["Mg", 0.4358, 0.9825, 0.449], ["O", 0.7222, 0.5876, 0.0852], ["O", 0.9076, 0.0417, 0.6915], ["N", 0.9595, 0.6103, 0.9181], ["Sc", 0.7787, 0.9864, 0.0669], ["Mg", 0.3461, 0.7387, 0.0918], ["O", 0.3735, 0.6368, 0.2337], ["N", 0.1543, 0.683, 0.3849], ["Mg", 0.0298, 0.8015, 0.4443], ["N", 0.8406, 0.3721, 0.8034], ["N", 0.8261, 0.0949, 0.2241], ["Sc", 0.1544, 0.9139, 0.1127], ["Sc", 0.3109, 0.467, 0.0423], ["O", 0.3443, 0.2995, 0.9998], ["Mg", 0.2766, 0.2381, 0.4824], ["Sc", 0.6974, 0.7324, 0.9885], ["O", 0.4704, 0.4407, 0.3992], ["O", 0.6209, 0.6789, 0.2934], ["Sc", 0.7947, 0.6721, 0.2366], ["Sc", 0.2601, 0.535, 0.7748], ["O", 0.564, 0.9206, 0.3519], ["O", 0.5071, 0.7136, 0.7212], ["Mg", 0.8225, 0.5458, 0.8278], ["Sc", 0.031, 0.6822, 0.7475], ["Sc", 0.9569, 0.0203, 0.8732], ["O", 0.3125, 0.163, 0.8216], ["O", 0.4969, 0.4499, 0.0925], ["O", 0.9639, 0.5029, 0.4865], ["O", 0.7995, 0.8587, 0.9083], ["N", 0.5969, 0.2817, 0.9096]]}, "run_times": ["r²SCAN and HSE06 on the channel's crystal in our DFT code (4 atoms): 11 s on 16 vCPUs (Intel Xeon).", "melt, quench and vibrations of the glass with PET-MAD, 6 runs (121 atoms): 1,007 to 1,091 s each on 4 vCPUs (Intel Xeon).", "r²SCAN relaxation of the glass in our DFT code, 6 runs (121 atoms): 103 to 724 s each on 16 vCPUs (AMD EPYC, Intel Xeon).", "levels of the glass in our DFT code, once with HSE06 and twice with dielectric-dependent PBE0, 6 runs (121 atoms): 276 to 808 s each on 16 vCPUs (AMD EPYC, Intel Xeon).", "melt and quench of the insulator on the channel with PET-MAD, 10 runs (306 atoms): 1,186 to 3,599 s each on 16 vCPUs (AMD EPYC).", "r²SCAN relaxation of the stack in our DFT code, 10 runs (396 atoms): 345 to 621 s each on 16 vCPUs (AMD EPYC, Intel Xeon)."]}